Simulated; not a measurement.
{"material": "Au(111) on Ta₂C(0001) (anti-CdI₂ structure)", "family": "metal films on conducting carbides and nitrides", "design": {"metal": "Au(111)", "substrate": "Ta2C(0001)"}, "interface": "Au(111) on Ta₂C(0001) (anti-CdI₂ structure)", "metal_structure": "fcc", "model": "A clean film on a clean face, at 0 K. It is strained to a common cell with at least six of its atoms to a layer, and never to a smaller one or a multiple of that, even where the two lattices match, so it usually meets the face at many different sites. The work of adhesion is the work to part them, or twice the metal's surface energy if that is less. The contact angle follows from it by the Young–Dupré equation.", "method": "r²SCAN+rVV10 with PAW at 450 eV, in the DFT code. The learned potential PET-MAD searched for the face's reconstruction and the film's placing, and DFT relaxed the lowest that it found, with the ceramic's lower half held and the film's outer layers rigid. There is no dipole correction. The metal's surface energy is for the film's own strain, by r²SCAN+rVV10, with its own PAW datasets and a smooth cutoff centred on 420 eV. The crystal was strained in the plane as the film is, and its planes' spacing was relaxed. A slab of eight such planes, with one cell in the plane and so no room to reconstruct, was relaxed, and counted from that crystal. With no strain that method gives 1.21 J/m², against 1.22 at 450 eV in the DFT code. Each material's crystal, the ceramic's surface energy and an insulator's band edges were calculated once beforehand, and aren't among this design's timed runs. The crystals and edges are from the DFT code, and a surface energy whose method isn't given above is from the DFT code.", "check_against_measurements": {"summary": "The work of adhesion was compared with published wetting, mostly read at second hand (Samsonov 1980, Xiao 1996, Nicholas 1998, Frage 2002, and others). Nearly all is of liquid drops, whose works were divided by 0.78, the median ratio of the liquids' measured tensions to the calculated surface energies. Only six pairs on these crystals were scored, too few for a verdict. Changes between Ag, Cu, Co and Ni on TiN were 0.89 J/m² off, against 1.68 for predicting none. The one change of substrate was 2.7 J/m² off, against a single doubtful angle for Co on ZrN, so the least change is supported only for a change of metal. On TiN and TiC, Ag, Cu, Co and Sn came out 0.5 to 1.2 J/m² too high. Pairs that reacted in the laboratory or were disputed were left out, though some are allowed here, such as Co on TiC. The angle was not scored, and the height is unchecked. Those six are all on the rock salt structure. Two that were found later, Cu on Mo₂C and Ag on Ti₂SnC, were missed by 0.1 and 0.2 J/m². The second was calculated to wet fully, so its value is just twice silver's surface energy. The other structures are unchecked, as are films of Sb, Bi and compounds.", "properties": {"work of adhesion": {"bar": "missed, with an error in a change of 1.30 J/m² where at most 0.45 was allowed, on 4 independent changes where 8 were needed", "least_change_taken_as_resolved": "1.5 J/m²"}}}, "caution": "Some of these results are doubtful; see the notes after them.", "work_of_adhesion_J_per_m2": 2.67, "work_to_part_J_per_m2": 4.22, "work_to_part_before_sides_relax_J_per_m2": 4.57, "work_to_part_by_PET_MAD_J_per_m2": 3.5, "given_back_as_sides_relax_J_per_m2": {"film": 0.32, "ceramic": 0.03}, "contact_angle_degrees": 0, "metal_surface_energy_J_per_m2": 1.34, "ceramic_surface_energy_mean_of_both_faces_J_per_m2": 3.41, "first_layer_above_highest_ceramic_atom_angstrom": 2.18, "first_layer_to_nearest_ceramic_atom": {"Au–Ta": {"least_angstrom": 2.65, "mean_angstrom": 2.75, "film_atoms": 13, "film_atoms_near_the_least": 13, "near_means_within_angstrom": 0.35}, "Au–C": {"least_angstrom": 3.58, "mean_angstrom": 3.76, "film_atoms": 13, "film_atoms_near_the_least": 13, "near_means_within_angstrom": 0.35}}, "in_the_top_angstrom_of_a_cell_of_the_bare_face": "1 Ta", "area_angstrom2": 100.1, "film_principal_strains": [0.0282, 0.0282], "angle_as_laid_between_film_shortest_in_plane_bond_and_face_shortest_repeat_degrees": 16.1, "k_mesh": [3, 3, 1], "crystals": ["Ta₂C is indexed in P-3m1, with a = 3.103 Å, c = 4.933 Å, as DFT relaxed it. It started from the Crystallography Open Database's entry 8101059, which PET-MAD relaxed first."], "structure_relaxed_by_PET_MAD": {"cell_angstrom": [[0.0, -10.748, 0.0], [9.308, -5.374, 0.0], [0.0, 0.0, 27.864]], "elements": ["Ta", "Ta", "Ta", "Ta", "Ta", "Ta", "Ta", "Ta", "Ta", "Ta", "Ta", "Ta", "C", "C", "C", "C", "C", "C", "C", "C", "C", "C", "C", "C", "Ta", "Ta", "Ta", "Ta", "Ta", "Ta", "Ta", "Ta", "Ta", "Ta", "Ta", "Ta", "Ta", "Ta", "Ta", "Ta", "Ta", "Ta", "Ta", "Ta", "Ta", "Ta", "Ta", "Ta", "C", "C", "C", "C", "C", "C", "C", "C", "C", "C", "C", "C", "Ta", "Ta", "Ta", "Ta", "Ta", "Ta", "Ta", "Ta", "Ta", "Ta", "Ta", "Ta", "Au", "Au", "Au", "Au", "Au", "Au", "Au", "Au", "Au", "Au", "Au", "Au", "Au", "Au", "Au", "Au", "Au", "Au", "Au", "Au", "Au", "Au", "Au", "Au", "Au", "Au", "Au", "Au", "Au", "Au", "Au", "Au", "Au", "Au", "Au", "Au", "Au", "Au", "Au", "Au", "Au", "Au", "Au", "Au", "Au", "Au", "Au", "Au", "Au", "Au", "Au", "Au"], "positions_angstrom": [[6.207, -12.541, 5.5], [4.656, -9.854, 5.5], [1.553, -9.854, 5.5], [6.207, -7.166, 5.5], [3.104, -7.166, 5.5], [0.001, -7.166, 5.5], [4.656, -4.479, 5.5], [1.553, -4.479, 5.5], [7.758, -9.854, 5.5], [3.104, -1.792, 5.5], [0.001, -1.792, 5.5], [7.758, -4.479, 5.5], [7.758, -13.436, 6.71], [6.206, -10.749, 6.71], [3.104, -10.749, 6.71], [7.758, -8.062, 6.71], [4.655, -8.062, 6.71], [1.552, -8.062, 6.71], [6.206, -5.375, 6.71], [3.104, -5.375, 6.71], [0.001, -5.375, 6.71], [4.655, -2.688, 6.71], [1.552, -2.688, 6.71], [0.001, -0.0, 6.71], [4.654, -11.644, 7.956], [3.103, -8.957, 7.956], [0.0, -8.957, 7.956], [4.654, -6.27, 7.956], [1.551, -6.27, 7.956], [7.757, -11.644, 7.956], [3.103, -3.583, 7.956], [0.0, -3.583, 7.956], [6.206, -8.957, 7.956], [1.551, -0.896, 7.956], [7.757, -6.27, 7.956], [6.206, -3.583, 7.956], [6.214, -12.535, 10.418], [4.656, -9.86, 10.409], [1.553, -9.852, 10.414], [6.211, -7.163, 10.389], [3.102, -7.168, 10.403], [0.001, -7.16, 10.422], [4.66, -4.475, 10.402], [1.559, -4.481, 10.41], [7.77, -9.861, 10.41], [3.114, -1.788, 10.416], [0.011, -1.789, 10.403], [7.764, -4.471, 10.406], [7.757, -13.41, 11.679], [6.215, -10.757, 11.654], [3.12, -10.754, 11.662], [7.778, -8.063, 11.636], [4.65, -8.067, 11.637], [1.547, -8.058, 11.662], [6.205, -5.382, 11.636], [3.11, -5.386, 11.643], [9.314, -10.757, 11.672], [4.668, -2.664, 11.671], [1.573, -2.675, 11.659], [9.316, -5.377, 11.655], [4.676, -11.61, 12.967], [3.089, -8.952, 12.881], [9.293, -14.329, 12.888], [4.65, -6.288, 12.892], [1.562, -6.27, 12.927], [7.751, -11.604, 12.978], [3.133, -3.596, 12.864], [9.342, -8.951, 12.866], [6.217, -8.936, 12.82], [1.574, -0.873, 12.918], [7.755, -6.272, 12.875], [6.211, -3.595, 12.868], [11.43, -20.77, 15.216], [12.475, -23.423, 15.131], [12.945, -15.461, 15.327], [15.516, -23.42, 15.04], [15.551, -18.234, 15.178], [15.516, -15.527, 15.211], [8.792, -20.69, 15.353], [14.131, -20.771, 15.136], [16.904, -20.768, 15.135], [9.36, -12.643, 15.108], [18.59, -23.312, 15.027], [10.324, -15.298, 15.249], [12.388, -18.113, 15.078], [10.184, -21.276, 17.712], [10.864, -13.36, 17.537], [11.598, -16.295, 17.67], [13.755, -14.0, 17.592], [12.332, -19.144, 17.627], [14.451, -16.999, 17.601], [16.574, -25.668, 17.716], [13.054, -21.961, 17.583], [15.199, -19.88, 17.607], [17.301, -17.879, 17.593], [15.94, -22.752, 17.644], [8.757, -15.419, 17.67], [9.472, -18.359, 17.682], [8.521, -10.839, 19.997], [9.237, -13.733, 19.997], [9.954, -16.627, 19.997], [12.102, -14.56, 19.997], [10.67, -19.52, 19.997], [12.818, -17.453, 19.997], [14.966, -15.386, 19.997], [11.386, -22.414, 19.997], [13.534, -20.347, 19.997], [15.682, -18.28, 19.997], [14.25, -23.241, 19.997], [16.398, -21.174, 19.997], [17.114, -24.068, 19.997], [11.863, -20.761, 22.364], [12.579, -23.654, 22.364], [13.295, -15.8, 22.364], [15.443, -24.481, 22.364], [14.011, -18.694, 22.364], [16.159, -16.627, 22.364], [8.999, -19.934, 22.364], [14.727, -21.587, 22.364], [16.875, -19.52, 22.364], [9.715, -12.079, 22.364], [17.591, -22.414, 22.364], [10.431, -14.973, 22.364], [11.147, -17.867, 22.364]]}, "structure_relaxed_by_DFT": {"cell_angstrom": [[0.0, -10.748, 0.0], [9.308, -5.374, 0.0], [0.0, 0.0, 27.864]], "elements": ["Ta", "Ta", "Ta", "Ta", "Ta", "Ta", "Ta", "Ta", "Ta", "Ta", "Ta", "Ta", "C", "C", "C", "C", "C", "C", "C", "C", "C", "C", "C", "C", "Ta", "Ta", "Ta", "Ta", "Ta", "Ta", "Ta", "Ta", "Ta", "Ta", "Ta", "Ta", "Ta", "Ta", "Ta", "Ta", "Ta", "Ta", "Ta", "Ta", "Ta", "Ta", "Ta", "Ta", "C", "C", "C", "C", "C", "C", "C", "C", "C", "C", "C", "C", "Ta", "Ta", "Ta", "Ta", "Ta", "Ta", "Ta", "Ta", "Ta", "Ta", "Ta", "Ta", "Au", "Au", "Au", "Au", "Au", "Au", "Au", "Au", "Au", "Au", "Au", "Au", "Au", "Au", "Au", "Au", "Au", "Au", "Au", "Au", "Au", "Au", "Au", "Au", "Au", "Au", "Au", "Au", "Au", "Au", "Au", "Au", "Au", "Au", "Au", "Au", "Au", "Au", "Au", "Au", "Au", "Au", "Au", "Au", "Au", "Au", "Au", "Au", "Au", "Au", "Au", "Au"], "positions_angstrom": [[6.207, -12.541, 5.5], [4.656, -9.854, 5.5], [1.553, -9.854, 5.5], [6.207, -7.166, 5.5], [3.104, -7.166, 5.5], [0.001, -7.166, 5.5], [4.656, -4.479, 5.5], [1.553, -4.479, 5.5], [7.758, -9.854, 5.5], [3.104, -1.792, 5.5], [0.001, -1.792, 5.5], [7.758, -4.479, 5.5], [7.758, -13.436, 6.71], [6.206, -10.749, 6.71], [3.104, -10.749, 6.71], [7.758, -8.062, 6.71], [4.655, -8.062, 6.71], [1.552, -8.062, 6.71], [6.206, -5.375, 6.71], [3.104, -5.375, 6.71], [0.001, -5.375, 6.71], [4.655, -2.688, 6.71], [1.552, -2.688, 6.71], [0.001, -0.0, 6.71], [4.654, -11.644, 7.956], [3.103, -8.957, 7.956], [0.0, -8.957, 7.956], [4.654, -6.27, 7.956], [1.551, -6.27, 7.956], [7.757, -11.644, 7.956], [3.103, -3.583, 7.956], [0.0, -3.583, 7.956], [6.206, -8.957, 7.956], [1.551, -0.896, 7.956], [7.757, -6.27, 7.956], [6.206, -3.583, 7.956], [6.204, -12.535, 10.44], [4.642, -9.863, 10.425], [1.541, -9.854, 10.432], [6.2, -7.169, 10.413], [3.087, -7.17, 10.432], [-0.009, -7.16, 10.45], [4.649, -4.484, 10.418], [1.552, -4.482, 10.429], [7.762, -9.862, 10.424], [3.105, -1.785, 10.444], [0.007, -1.789, 10.434], [7.753, -4.479, 10.421], [7.746, -13.415, 11.68], [6.204, -10.751, 11.649], [3.106, -10.748, 11.667], [7.765, -8.073, 11.652], [4.634, -8.076, 11.653], [1.532, -8.06, 11.68], [6.193, -5.383, 11.639], [3.093, -5.383, 11.653], [9.303, -10.752, 11.674], [4.657, -2.671, 11.669], [1.564, -2.683, 11.673], [9.305, -5.377, 11.662], [4.671, -11.615, 12.945], [3.073, -8.956, 12.873], [9.275, -14.339, 12.875], [4.637, -6.277, 12.871], [1.541, -6.259, 12.919], [7.736, -11.61, 12.957], [3.129, -3.597, 12.858], [9.327, -8.954, 12.855], [6.198, -8.945, 12.815], [1.567, -0.873, 12.907], [7.742, -6.267, 12.861], [6.197, -3.597, 12.848], [11.432, -20.754, 15.202], [12.462, -23.404, 15.104], [12.962, -15.444, 15.283], [15.477, -23.399, 15.01], [15.561, -18.219, 15.155], [15.531, -15.522, 15.181], [8.8, -20.711, 15.302], [14.124, -20.725, 15.093], [16.903, -20.739, 15.096], [9.374, -12.657, 15.092], [18.548, -23.313, 14.987], [10.329, -15.321, 15.211], [12.357, -18.084, 15.057], [10.17, -21.313, 17.629], [10.881, -13.386, 17.454], [11.605, -16.319, 17.574], [13.793, -13.977, 17.488], [12.318, -19.155, 17.562], [14.44, -17.004, 17.508], [16.581, -25.666, 17.634], [13.057, -21.952, 17.494], [15.207, -19.881, 17.531], [17.281, -17.882, 17.516], [15.963, -22.737, 17.57], [8.78, -15.428, 17.588], [9.477, -18.376, 17.6], [8.52, -10.842, 19.847], [9.236, -13.736, 19.847], [9.952, -16.63, 19.847], [12.1, -14.563, 19.847], [10.668, -19.524, 19.847], [12.816, -17.457, 19.847], [14.964, -15.39, 19.847], [11.384, -22.417, 19.847], [13.532, -20.35, 19.847], [15.68, -18.283, 19.847], [14.248, -23.244, 19.847], [16.396, -21.177, 19.847], [17.112, -24.071, 19.847], [11.861, -20.764, 22.214], [12.577, -23.658, 22.214], [13.293, -15.803, 22.214], [15.442, -24.484, 22.214], [14.01, -18.697, 22.214], [16.158, -16.63, 22.214], [8.997, -19.937, 22.214], [14.726, -21.591, 22.214], [16.874, -19.524, 22.214], [9.713, -12.082, 22.214], [17.59, -22.417, 22.214], [10.429, -14.976, 22.214], [11.145, -17.87, 22.214]]}, "work_of_adhesion_is_capped": "The calculated work to part is larger than the metal's own work of cohesion, so the work of adhesion is the latter. The work to part is the interface's, and a margin of under about 0.1 J/m² doesn't settle which would break first.", "notes_on_the_results": {"warnings": ["The first layer's atoms have moved sideways against one another by 1.0 Å in rms, so that layer has turned or rearranged under the rest of the film, and the results are for that structure. In PET-MAD this placing takes 3.50 J/m² to part, against a median of 3.45 for all 16.", "To fit the cell, the film's area is enlarged by over 5%. The metal's surface energy is that strained film's. The comparison with measurements used unstrained ones, so it doesn't test this one.", "The work to part, the contact angle and any cap on the work of adhesion are the strained film's too. A thick film or a drop would shed the strain, and its values would need a less strained cell."]}, "run_times": ["search of a film's placings with PET-MAD (124 atoms): 127 s on 16 vCPUs (AMD EPYC).", "r²SCAN+rVV10 relaxation of a slab, 6 runs (52 to 124 atoms): 85 to 1,213 s each on 16 vCPUs (AMD EPYC, Intel Xeon).", "r²SCAN+rVV10 relaxation of a metal's crystal and slab, 2 runs (8 atoms): 27 to 103 s each on 16 vCPUs (Intel Xeon)."]}